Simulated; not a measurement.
{"formula": "Ta2MoRh", "space_group": "Fm-3m", "property": "phonon-limited electrical resistivity", "method": {"name": "Harmonic phonons and their coupling to the electrons by linear response in PBEsol, with spin–orbit coupling, and then the Boltzmann equation, whose result our own script scales to the converged plasma energy", "program": "dft", "known_error": "In our tests on 16 heavy metals it gave 0.6 to 1.3 times the measured resistivities, and typically 0.85 times."}, "notes": ["Its metals are perfectly ordered here, and a real alloy of them may not be. The resistivity is the ordered model's. Scattering by disorder is left out, and can far outweigh the phonons', so the disordered alloy's may be many times higher.", "The mesh of phonons stands for a supercell 13 Å wide. The electrons' smearing of 0.4 eV, with which the phonons were calculated, can hide a weak charge-density wave. For the sums over the Fermi surface, the phonons and their coupling were interpolated onto a much denser mesh.", "In our tests on 19 superconductors, which were without spin–orbit coupling, λ in PBEsol missed the value inferred from experiment by a factor of 1.4 on average.", "It's in PBEsol since we don't run r²SCAN's linear response with spin–orbit coupling."], "caution": "Some of these results are doubtful; see the notes after them.", "structure": {"cell": {"a": 6.376}, "sites": [["Ta", "8c", 0.25, 0.25, 0.25], ["Mo", "4a", 0, 0, 0], ["Rh", "4b", 0.5, 0.5, 0.5]], "relaxed_in": "r²SCAN", "starting_structure": "a calculated one from the Alexandria database"}, "values": {"resistivity_300K_microohm_cm": 35, "resistivity_rise_300K_percent_per_K": 0.35, "resistivity_77K_microohm_cm": 6.0, "resistivity_of_8nm_wire_along_best_of_three_axes_300K_microohm_cm": 45, "current_weighted_mean_free_path_300K_nm": 2.9, "drude_lifetime_300K_fs": 5.5, "electronic_thermal_conductivity_by_wiedemann_franz_300K_W_per_m_K": 21, "plasma_energy_eV": 5.1, "root_mean_square_fermi_speed_1e6_m_per_s": 0.42, "states_of_both_spins_at_fermi_level_per_eV_per_atom": 0.88, "electron_phonon_coupling_lambda": 0.8, "transport_electron_phonon_coupling": 0.82, "phonon_energy_below_which_half_of_the_transport_coupling_lies_meV": 13, "phonon_energy_below_which_half_of_the_resistivity_at_77K_lies_meV": 13}, "ground_state": {"method": "r²SCAN", "program": "dft", "energy_above_hull_meV_per_atom": 57, "magnetic_order": "none"}, "notes_on_the_results": {"notes": ["The values aren't for the structure given, but for the one to which it relaxes again in PBEsol without spin–orbit coupling, where its volume is 1.7% smaller.", "In μΩ cm, the resistivity is 1207 times the transport coupling, λ_tr, over the square of the plasma energy in eV, times 0.97 for how fully 300 K excites the phonons, and times 0.93 for the rest: the current favours the states that scatter least, and the bands change within kT of the Fermi level. The rise with temperature and the value at 77 K are by Ziman's formula, which at 77 K lay 10 to 80% above the full Boltzmann equation in our tests.", "The mean free path is so short that a real crystal's resistivity would begin to saturate, below the value given. The wire is a square one along an edge of the cubic cell, whose walls scatter every electron diffusely. Wires in other directions may differ: in our two tests on cubic metals, they gave up to 7% more in NiAl, and about twice as much in ReO₃.", "The mean free path isn't scaled to the converged plasma energy, and its convergence with the mesh for the Fermi surface wasn't checked. With an eighth of the points on the mesh for the Fermi surface, the resistivity comes out 1% lower, and the wire's differs by 1%. The full mesh's density of states is within 3% of the converged one. The phonons' own mesh wasn't refined. The phonons were calculated directly at none of the wavevectors that would double the primitive cell, so an instability there could be missed."]}, "run_times": {"this_property": ["PBEsol single point (4 atoms, 5×5×5 k-mesh): 4 s on 4 vCPUs (Intel Xeon).", "PBEsol relaxation, 2 runs (4 atoms): 11 s (8×8×8 k-mesh, 5 steps) and 20 s (15×15×15 k-mesh, 4 steps) on 4 vCPUs (Intel Xeon).", "PBEsol+SOC DFPT electron–phonon coupling with its ground state, Boltzmann resistivity and Eliashberg equations (4 atoms, 9×9×9 k-mesh, 3×3×3 q-mesh, 22×22×22 fine k- and q-mesh): 24 min on 60 vCPUs (Intel Xeon).", "Together these used 24 vCPU-hours."]}}